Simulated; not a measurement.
{"formula": "TaCo4Ir", "space_group": "F-43m", "property": "band gap", "method": {"name": "HSE06, without phonons or spin–orbit coupling", "program": "dft", "known_error": "In our tests HSE06 closed several narrow gaps, of up to 0.3 eV, and an optical one of 0.75 eV. A zero can also be false where the real crystal has a lower symmetry."}, "notes": ["The remaining notes are on the crystal's structure and ground state.", "r²SCAN puts the magnetic metals Cr, Fe and Co too low in energy beside many of their compounds, so one that has been made can seem unstable, most of all where that element is among its competing phases.", "r²SCAN can give a metal moments that are too large, or that the real one lacks, and can choose the wrong order."], "values": {"band_gap_eV": 0.0}, "structure": {"cell": {"a": 6.662}, "sites": [["Ta", "4a", 0, 0, 0], ["Co", "16e", 0.6248, 0.6248, 0.6248], ["Ir", "4c", 0.25, 0.25, 0.25]], "relaxed_in": "r²SCAN", "starting_structure": "a calculated one from the Alexandria database"}, "ground_state": {"method": "r²SCAN", "program": "dft", "energy_above_hull_meV_per_atom": 16, "band_gap_eV": 0.0, "band_gap_with_spin_orbit_eV": 0.0, "magnetic_order": "ferromagnetic"}, "notes_on_the_results": {"notes": ["Neither spin has a gap at the Fermi level in HSE06."]}, "run_times": {"this_property": ["HSE06 single point with band energies (6 atoms, 6×6×6 k-mesh, bands at 7 k-points, spin-polarised): 3.9 min on 16 vCPUs (AMD EPYC).", "HSE06 single point (6 atoms, 6×6×6 k-mesh, spin-polarised): 46 s on 16 vCPUs (AMD EPYC).", "Together these used 75 vCPU-minutes."]}}